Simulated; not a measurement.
{"formula": "Mg2MnTiN4", "space_group": "P2/m", "property": "magnetic ground state among collinear orders", "method": {"name": "r²SCAN", "program": "dft", "known_error": "On insulators without a U in our tests, it told rightly whether a magnet has a net moment or is an antiferromagnet in 124 of 135, missed measured ordered moments by 0.4 μB on average, and gave an order to 9 of 22 that really have none. Its competing phases and elements may have used one too. Put on one zero, their energies agreed within 0.13 meV per atom in nine of ten, but about one magnetic run in fifty ended in another state."}, "notes": ["The moments are spins alone, and a site's is that within a sphere whose radius is about 0.4 of its atom's shortest bond."], "caution": "Some of these results are doubtful; see the notes after them.", "values": {"magnetic_order": "antiferromagnetic", "kind_of_order_is_decided_in_this_method": true, "net_moment_μB_per_formula_unit": 0.0, "site_moments_μB": {"Mn": [2.6, -2.6]}, "list_of_orders": [{"order": "the ground state's order (spins opposed in none of the Mn–Mn pairs at 2.97 Å, all at 5.12 Å and all at 5.25 Å)", "energy_meV_per_magnetic_atom": -20}, {"order": "spins opposed in none of the Mn–Mn pairs at 2.97 Å, all at 5.12 Å and half at 5.25 Å", "energy_meV_per_magnetic_atom": -18.3}, {"order": "spins opposed in all of the Mn–Mn pairs at 2.97 Å, none at 5.12 Å and none at 5.25 Å", "energy_meV_per_magnetic_atom": -17.0}, {"order": "spins opposed in none of the Mn–Mn pairs at 2.97 Å, all at 5.12 Å and none at 5.25 Å", "energy_meV_per_magnetic_atom": -16.1}, {"order": "parallel spins", "energy_meV_per_magnetic_atom": 0}]}, "structure": {"cell": {"a": 5.114, "b": 2.974, "c": 5.246, "beta": 109.13}, "sites": [["Mg", "1a", 0, 0, 0], ["Mg", "1e", 0.5, 0.5, 0], ["Mn", "1f", 0, 0.5, 0.5], ["Ti", "1g", 0.5, 0, 0.5], ["N", "2m", 0.2368, 0, 0.7261], ["N", "2n", 0.2538, 0.5, 0.2706]], "relaxed_in": "r²SCAN", "starting_structure": "a calculated one from the Alexandria database"}, "ground_state": {"method": "r²SCAN", "program": "dft", "energy_above_hull_meV_per_atom": 22}, "notes_on_the_results": {"notes": ["By their coarse meshes of k-points, the list's energies can be several meV off.", "Spins are parallel out to 2.97 Å, and opposed in all of the Mn–Mn pairs at 5.11 Å and in all at 5.25 Å. The spins form alternating (1 0 −1) layers, 4.2 Å apart.", "This is the lowest state found from 11 collinear starts. The list's distances and energies, per Mn, are from rougher runs with fewer k-points, on the structure relaxed from parallel spins. With the two compared states relaxed and with the full k-points, this state lies 20 meV per Mn below parallel spins. The list leaves out further states, from −16.1 up.", "Without a U, the gap in r²SCAN of a compound with moments on an open d shell can be several times too narrow."]}}